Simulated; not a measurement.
{"formula": "KNaCa2Br6", "space_group": "R3", "property": "effective masses", "method": {"name": "r²SCAN+rVV10 without spin–orbit coupling or phonons, as the bare bands' conductivity masses, averaged over each edge's carriers at 300 K", "program": "The DFT code and BoltzTraP2 26.3.1", "known_error": "We have no test on bands as narrow as its holes', whose masses depend strongly on the functional, and whose real carriers often hop as small polarons, while in our tests the electrons' masses of 12 semiconductors were 8% off HSE06's."}, "notes": ["A carrier's mass is the harmonic mean over directions.", "The distance to the next band is the least at one k-point, among the states within 0.1 eV of the edge.", "The remaining notes are on the crystal's structure and ground state.", "The gap of a halide in r²SCAN+rVV10 is typically 25 to 35% too narrow, by our tests."], "structure": {"cell": {"a": 7.554, "c": 19.697}, "sites": [["K", "3a", 0, 0, 0], ["Na", "3a", 0, 0, 0.4849], ["Ca", "3a", 0, 0, 0.2842], ["Ca", "3a", 0, 0, 0.7904], ["Br", "9b", 0.0111, 0.3676, 0.5441], ["Br", "9b", 0.0152, 0.6084, 0.0459]], "relaxed_in": "r²SCAN+rVV10", "starting_structure": "a calculated one from the Alexandria database"}, "values": {"electron_mass_mₑ": 0.38, "electron_masses_by_direction_mₑ": {"in the ab plane": 0.36, "along c": 0.41}, "electron_density_of_states_mass_mₑ": 0.37, "effective_density_of_conduction_states_at_300_K_per_cm3": 5.6e+18, "conduction_bottom_at": "Γ", "distance_to_the_next_conduction_band_eV": 0.58, "hole_mass_mₑ": 5.0, "hole_masses_by_direction_mₑ": {"in the ab plane": 6.1, "along c": 3.8}, "hole_density_of_states_mass_mₑ": 4.7, "effective_density_of_valence_states_at_300_K_per_cm3": 2.6e+20, "valence_top_at": "Γ", "distance_to_the_next_valence_band_eV": 0.01}, "ground_state": {"method": "r²SCAN+rVV10", "program": "dft", "energy_above_hull_meV_per_atom": 31, "magnetic_order": "none"}, "run_times": {"this_property": ["r²SCAN+rVV10 single point with band energies, 2 runs (10 atoms, 3×3×3 k-mesh): 5 s (bands at 3 k-points) and 18 s (bands at 35 k-points) on 4 vCPUs (Intel Xeon).", "r²SCAN+rVV10 single point with band energies, 4 runs (10 atoms, 3×3×3 k-mesh): from 10 s (bands at 58 k-points) to 25 s (bands at 320 k-points) on 16 vCPUs (Intel Xeon), summing to 67 s.", "BoltzTraP2, band interpolation and Boltzmann transport (10 atoms, 9 bands, 306 irreducible k-points): 16 s on 4 vCPUs (AMD EPYC).", "Together these used 20 vCPU-minutes."]}}